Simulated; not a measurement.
{"formula": "HfRhIrAl", "space_group": "I-4m2", "property": "electric field gradients and quadrupole couplings", "method": {"name": "r²SCAN", "program": "dft", "known_error": "These runs use's own PAW data, which differ from the ground state's."}, "notes": ["The gradients are for atoms at rest. Vzz is the tensor's principal value of largest size. A coupling is the size of eQVzz/h, for the isotope's tabulated quadrupole moment Q (Stone, IAEA, INDC(NDS)-0833, 2021).", "Spin–orbit coupling is left out, which can move the gradients at and beside Hf and Ir. In our tests it moved some heavy elements' by next to nothing, and Bi's in Bi₂Se₃ by over half."], "caution": "Some of these results are doubtful; see the notes after them.", "structure": {"cell": {"a": 4.245, "c": 6.854}, "sites": [["Hf", "2a", 0, 0, 0], ["Rh", "2c", 0, 0.5, 0.25], ["Ir", "2d", 0, 0.5, 0.75], ["Al", "2b", 0, 0, 0.5]], "relaxed_in": "r²SCAN", "starting_structure": "a calculated one from the Open Quantum Materials Database"}, "values": {"sites": {"Hf": {"Vzz_1e21_V_per_m2": -1.07, "asymmetry": 0.0, "isotope": "177Hf", "quadrupole_coupling_size_MHz": 86.8, "highest_NQR_line_MHz": 18.6}, "Rh": {"Vzz_1e21_V_per_m2": 0.69, "asymmetry": 0.0}, "Ir": {"Vzz_1e21_V_per_m2": 7.04, "asymmetry": 0.0, "Vzz_axis": "along c", "isotope": "191Ir", "quadrupole_coupling_size_MHz": 139, "highest_NQR_line_MHz": 69.4}, "Al": {"Vzz_1e21_V_per_m2": 0.23, "asymmetry": 0.0, "isotope": "27Al", "quadrupole_coupling_size_MHz": 0.832, "highest_NQR_line_MHz": 0.249}}}, "ground_state": {"method": "r²SCAN", "program": "dft", "energy_above_hull_meV_per_atom": 17, "magnetic_order": "none"}, "notes_on_the_results": {"notes": ["By Löwdin's projections in the DFT code, Ir's d orbitals hold 8.06 electrons, and dxy + dx²−y² − (dxz + dyz)/2 − dz² is −0.06, with z along the axis of Vzz. These counts move charge from anions to cations, so they compare only between sites with like neighbours, and to about 0.03 electron. A positive imbalance makes Vzz more positive, but uneven p orbitals, which aren't counted, often outweigh it.", "The gradient at Ir is less sure than the known error says.", "At Hf, Rh and Al, a coarser mesh of k-points may change the gradient by up to a quarter, or by 0.04 × 10²¹ V/m² where it is small."]}, "run_times": {"this_property": ["r²SCAN single point with electric field gradients (4 atoms, 26×26×26 k-mesh): 3.7 min on 4 vCPUs (Intel Xeon).", "r²SCAN single point with electric field gradients on a coarser k-mesh as a check (4 atoms, 19×19×19 k-mesh): 47 s on 4 vCPUs (Intel Xeon).", "r²SCAN single point (4 atoms, 3,456 k-points): 33 s on 4 vCPUs (AMD EPYC).", "Together these used 20 vCPU-minutes."]}}